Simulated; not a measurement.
{"material": "amorphous Si₂N₂O", "defect": "V in place of Si", "method": "These results are calculated by density functional theory, in the hybrid HSE06 unless a key names another functional. The film is modelled by 6 periodic cells, with no surface, which were chosen from 32 for a low energy, a wide gap and few dangling bonds. First the learned potential PET-MAD-S 1.6 quenched 1 from the melt at about 60 K/ps, with springs to keep hot anions from pairing; learned NEP potentials quenched 5 from the melt at about 4 K/ps and a chosen density, with springs against gas molecules, and the learned PET-MAD-S 1.6 annealed those. r²SCAN then aged each by keeping whichever of over 100 local disturbances lowered it, and r²SCAN+rVV10 relaxed it to zero stress. Plain r²SCAN then relaxed its atoms once more. Each site is a random Si atom of a cell. The film only relaxes about the defect, and isn't melted or annealed with it, so an impurity that was there during growth may be bonded otherwise. Our plane-wave PAW DFT code relaxed each charge at fixed volume and spin, first in r²SCAN (500 eV) from distorted starts and from the neighbouring charges' structures, and then in HSE06 (450 eV) from the best of those, at the k-point (¼, ¼, ¼), with Γ too for the band edges. Spin–orbit coupling and zero-point motion are left out. Charged cells have Kumagai and Oba's correction, and vertical levels that of Gake et al., both in our own code, with the film's dielectric constants from perturbation theory in r²SCAN, at Γ in one to three of its cells.", "known_error": "In our tests, mostly on vacancies, H and main-group guests in oxides and nitrides, a site's thermodynamic level in HSE06 moved by 0.05 eV in VASP at the same structures (root mean square), by 0.2 in a cell four times as large, and by 0.2 with 60% more starts, which moved a mean of six sites by 0.1. Most hardly moved, and a few by 1 eV or more. Those starts moved HSE06's vertical levels by 0.4 eV, and formation energies in both HSE06 and r²SCAN by 0.2, apart from two sites in Si₃N₄. Where we compared them, HSE06's gaps of such cells lay from about 1.5 eV under measured ones (SiO₂ and AlN) to about 1 over (Nb₂O₅), so whether a level near an edge is in a real film's gap isn't settled.", "check_against_measurements": "We found no measured level of an identified defect in an amorphous nitride. In HSE06, eleven vertical levels in amorphous oxides were 0.9 eV from measured absorption, photoemission and detrapping energies (root mean square), which misses our bar of 0.6, though an absorption also has the attraction that these leave out. The error in a change was 1.2 eV, against 2.1 for predicting none. HSE06's thermodynamic levels in two silicate glasses failed against redox potentials in melts: under 80% of pairs were in order, and changes were worse than predicting none. A melt compensates each charge and these cells don't, and the errors follow the defect's charge, by about 1 eV for each unit.", "definitions": "A level is the Fermi level at which two relaxed charges are equal in energy, whatever barrier lies between them. A vertical level keeps the atoms of its first charge, and has no attraction between electron and hole. Each method's edges are its own highest filled and lowest empty levels of the same cell with nothing added. They can be tail states, and they and the film's own traps can lie on the miscoordinated atoms that a fast quench leaves. U is the level at which a charge gains an electron less that at which it loses one. It is given only at sites where every carrier is on or beside the defect, and the spin on the V changes in both steps with no bond between anions made or broken, so its mean needn't be the difference of the mean levels. A carrier counts as spread if under about half of it lies in a sphere of 15 atoms' volume. So small a cell can't hold a shallow, hydrogen-like state. A state with no unpaired electron is spin-restricted. Each method has its own state of each charge, which is the lowest that it found, except that one with a spread carrier has to be 0.7 eV lower to count, and one with a carrier trapped elsewhere 0.5 eV. Charges that weren't tried can be lower, as the film itself can trap further carriers. A bond is any contact within 0.45 Å of the covalent radii's sum that no third atom bridges at over 80°. Formation energies have the Fermi level at the method's own valence edge, and exchange atoms with bcc V and Si. They leave out what the glass itself gained, where undoing the defect shows a gain. If the V held all the change, its formal valence would be the charge plus 4. An atom's spin or share is that in its Voronoi cell.", "charges_tried": ["+1", "0", "−1", "−2"], "site": "3 of 6", "place_angstrom": [3.39, 0.25, 3.37], "bonds_of_the_Si_that_was_there_in_r2scan": "O at 1.60, N at 1.70, N at 1.74, N at 1.75 Å", "the_host_cells_atoms_by_number_of_bonds_in_r2scan": {"N": {"2": 1, "3": 42, "4": 1}, "O": {"2": 22}, "Si": {"4": 44}}, "structure_before_relaxing_made_from_the_r2scan_host": {"lattice_angstrom": [[10.882, 0.043, 0.028], [0.043, 10.531, -0.112], [0.028, -0.112, 10.928]], "positions_angstrom": {"N1": [3.54, 1.75, 7.59], "N2": [4.37, 1.35, 4.31], "N3": [6.91, 5.54, 5.62], "N4": [8.77, 7.48, 9.7], "N5": [7.25, 0.51, 3.97], "N6": [9.35, 7.92, 1.51], "N7": [2.83, 6.59, 3.69], "N8": [6.58, 8.0, 3.61], "N9": [4.87, 3.47, 5.88], "N10": [1.33, 0.74, 10.61], "N11": [2.66, 8.43, 6.0], "N12": [3.5, 10.51, 1.54], "N13": [9.22, 5.3, 0.28], "N14": [0.47, 10.29, 5.78], "N15": [8.69, 10.05, 10.65], "N16": [6.85, 6.48, 1.31], "N17": [10.92, 7.11, 3.71], "N18": [3.89, 5.09, 1.37], "N19": [2.04, 6.16, 10.32], "N20": [1.95, 9.88, 8.11], "N21": [6.34, 1.31, 6.62], "N22": [5.47, 5.63, 9.98], "N23": [1.88, 7.98, 1.6], "N24": [10.77, 5.55, 8.6], "N25": [2.93, 4.0, 3.85], "N26": [4.69, 7.68, 1.34], "N27": [8.09, 1.67, 8.77], "N28": [4.8, 7.43, 5.56], "N29": [6.72, 2.89, 4.08], "N30": [7.58, 9.65, 8.17], "N31": [2.05, 2.85, 5.73], "N32": [10.25, -0.04, 8.55], "N33": [5.35, 5.42, 3.75], "N34": [8.02, 5.11, 8.52], "N35": [9.54, 5.86, 6.01], "N36": [0.86, 2.49, 1.92], "N37": [0.3, 8.65, 10.29], "N38": [3.69, 9.12, 3.49], "N39": [1.55, 3.73, 10.6], "N40": [7.3, 3.44, 10.73], "N41": [10.88, 4.27, 4.09], "N42": [4.73, 9.72, 7.41], "N43": [5.84, 3.13, 8.7], "N44": [8.96, 3.05, 2.29], "O45": [6.29, 0.71, 10.39], "O46": [0.34, 7.77, 7.07], "O47": [1.95, 0.72, 3.89], "O48": [6.03, 8.27, 9.91], "O49": [2.86, 8.91, 10.51], "O50": [10.34, 1.63, 4.09], "O51": [3.95, 7.26, 8.25], "O52": [1.28, 5.48, 6.0], "O53": [9.19, 1.22, 6.46], "O54": [0.64, 2.01, 7.7], "O55": [7.22, 1.41, 1.57], "O56": [8.78, 5.78, 3.1], "O57": [8.95, 8.87, 4.18], "O58": [8.04, 3.49, 6.53], "O59": [10.03, 2.57, 10.71], "O60": [1.28, 5.42, 1.89], "O61": [6.84, 9.31, 5.75], "O62": [6.55, 7.17, 7.9], "O63": [6.74, 9.43, 1.44], "O64": [3.84, 0.51, 9.84], "O65": [0.08, 9.72, 2.98], "O66": [2.2, 4.15, 8.12], "Si67": [9.97, 5.73, 4.25], "Si68": [1.35, 4.88, 9.32], "Si69": [1.69, 7.78, 10.83], "Si70": [1.44, 6.79, 2.74], "Si71": [4.1, 8.18, 6.9], "Si72": [7.39, 8.16, 8.93], "Si73": [6.05, 1.45, 4.75], "Si74": [6.26, 7.97, 1.94], "Si75": [8.14, 5.13, 6.73], "Si76": [8.88, 3.58, 0.58], "Si77": [2.27, 5.05, 0.65], "Si78": [10.57, 2.9, 3.01], "Si79": [2.83, 0.15, 0.1], "Si80": [5.19, 6.1, 0.76], "Si81": [2.08, 2.7, 7.38], "Si82": [3.43, 8.73, 1.81], "Si83": [6.05, 4.27, 4.82], "Si84": [6.04, 6.73, 4.68], "Si85": [7.97, 2.02, 7.12], "Si86": [0.76, 10.09, 9.39], "Si87": [3.78, 5.25, 3.12], "Si88": [1.28, 9.05, 6.69], "Si89": [0.08, 6.16, 6.92], "Si90": [3.43, 7.88, 4.6], "Si91": [3.47, 0.17, 8.29], "Si92": [5.33, 7.04, 9.05], "Si93": [7.73, 2.02, 2.98], "Si94": [10.62, 0.82, 7.11], "Si95": [6.78, 2.12, 9.77], "Si96": [1.5, 4.24, 4.89], "Si97": [6.36, 10.09, 7.05], "Si98": [6.67, 4.49, 9.46], "Si99": [7.17, 0.12, 0.64], "Si100": [0.43, 0.3, 4.22], "Si101": [3.54, 2.79, 4.89], "Si102": [10.03, 8.44, 3.06], "Si103": [8.55, 6.32, 1.54], "Si104": [0.7, 2.42, 0.31], "Si105": [5.05, 2.54, 7.3], "Si106": [9.27, 5.8, 9.52], "Si107": [8.68, 0.1, 9.11], "Si108": [9.56, 8.53, 10.86], "Si109": [7.42, 9.37, 4.25], "V110": [3.39, 0.25, 3.37]}}, "gap_in_hse06_ev": 4.23, "gap_in_r2scan_ev": 3.28, "levels": [{"charges": "+1/0", "above_valence_edge_in_hse06_ev": 0.2, "below_conduction_edge_in_hse06_ev": 4.04, "above_valence_edge_in_r2scan_ev": 0.0}, {"charges": "0/−1", "above_valence_edge_in_hse06_ev": 1.96, "below_conduction_edge_in_hse06_ev": 2.28, "above_valence_edge_in_r2scan_ev": 1.63}, {"charges": "−1/−2", "above_valence_edge_in_hse06_ev": 4.32, "below_conduction_edge_in_hse06_ev": -0.09, "above_valence_edge_in_r2scan_ev": 3.74, "notes_on_hse06": ["Here it lies above the conduction edge, so charge −2 is at best metastable."]}], "vertical_levels": [{"from_charge": "+1", "to_charge": "0", "above_valence_edge_in_hse06_ev": 1.14, "below_conduction_edge_in_hse06_ev": 3.1}, {"from_charge": "0", "to_charge": "−1", "above_valence_edge_in_hse06_ev": 2.98, "below_conduction_edge_in_hse06_ev": 1.25}, {"from_charge": "−1", "to_charge": "0", "above_valence_edge_in_hse06_ev": 0.92, "below_conduction_edge_in_hse06_ev": 3.31}, {"from_charge": "−1", "to_charge": "−2", "above_valence_edge_in_hse06_ev": 5.33, "below_conduction_edge_in_hse06_ev": -1.1, "notes_on_hse06": ["Here it lies within the conduction band."]}, {"from_charge": "−2", "to_charge": "−1", "above_valence_edge_in_hse06_ev": 3.17, "below_conduction_edge_in_hse06_ev": 1.07}], "u_by_charge_in_hse06_ev": {"0": 1.76, "−1": 2.36}, "states_in_hse06": [{"charge": "+1", "unpaired_electrons": 0, "lowest_of_the_charges_tried_at_fermi_levels": "below 0.20 eV", "formation_energy_in_r2scan_ev": 1.58, "correction_included_in_hse06_ev": 0.34, "bonds_of_the_added_V": "O at 1.66, N at 1.72, N at 1.80, N at 1.84 Å", "other_minima": [{"uncorrected_energy_over_this_in_hse06_ev": -0.14, "unpaired_electrons": 2, "carriers": "some trapped elsewhere in the film"}], "unpaired_electrons_tried_in_either_method": [0, 2], "starts": {"HSE06": 2, "r²SCAN": 14}, "largest_force_ev_per_angstrom": 0.046}, {"charge": "0", "unpaired_electrons": 1, "carriers": "on or beside the defect", "lowest_of_the_charges_tried_at_fermi_levels": "above 0.20 eV and below 1.96 eV", "formation_energy_in_r2scan_ev": 1.58, "bonds_of_the_added_V": "O at 1.69, N at 1.82, N at 1.86, N at 1.88 Å", "atoms_with_most_spin": [{"atom": "V110", "spin": 0.96}], "unpaired_electrons_tried_in_either_method": [1, 3], "starts": {"HSE06": 1, "r²SCAN": 12}, "largest_force_ev_per_angstrom": 0.013, "relaxed_positions_of_atoms_that_moved_over_0.15_angstrom": {"N2": [4.45, 1.43, 4.43]}}, {"charge": "−1", "unpaired_electrons": 2, "carriers": "on or beside the defect", "lowest_of_the_charges_tried_at_fermi_levels": "above 1.96 eV", "formation_energy_in_r2scan_ev": 3.21, "correction_included_in_hse06_ev": 0.18, "bonds_of_the_added_V": "O at 1.82, N at 1.93, N at 1.94, N at 1.95 Å", "atoms_with_most_spin": [{"atom": "V110", "spin": 1.83}], "unpaired_electrons_tried_in_either_method": [0, 2], "starts": {"HSE06": 1, "r²SCAN": 15}, "largest_force_ev_per_angstrom": 0.011, "relaxed_positions_of_atoms_that_moved_over_0.15_angstrom": {"N2": [4.45, 1.48, 4.43], "N9": [4.96, 3.57, 5.96], "N12": [3.5, 10.41, 1.36], "N14": [0.3, 10.27, 5.75], "N29": [6.94, 2.86, 4.17], "N44": [8.98, 3.28, 2.29], "O45": [6.34, 0.82, 10.69], "O47": [1.59, 0.95, 3.98], "O49": [2.78, 8.87, 10.28], "O50": [9.89, 1.61, 3.86], "O55": [7.82, 1.25, 1.74], "Si78": [10.57, 3.02, 2.91], "Si79": [2.85, 0.06, -0.03], "Si93": [8.12, 1.95, 3.19], "Si99": [7.31, 0.11, 0.77], "Si100": [0.17, 0.32, 4.2], "Si101": [3.64, 2.88, 4.97], "V110": [3.22, 0.49, 3.29]}}, {"charge": "−2", "unpaired_electrons": 3, "carriers": "on or beside the defect", "formation_energy_in_r2scan_ev": 6.95, "correction_included_in_hse06_ev": 0.9, "bonds_of_the_added_V": "O at 1.99, N at 2.01, N at 2.08, N at 2.10 Å", "atoms_with_most_spin": [{"atom": "V110", "spin": 2.66}], "other_minima": [{"uncorrected_energy_over_this_in_hse06_ev": -0.03, "unpaired_electrons": 1, "carriers": "some trapped elsewhere in the film"}], "unpaired_electrons_tried_in_either_method": [1, 3], "starts": {"HSE06": 3, "r²SCAN": 16}, "largest_force_ev_per_angstrom": 0.02, "relaxed_positions_of_atoms_that_moved_over_0.15_angstrom": {"N2": [4.42, 1.47, 4.51], "N9": [4.96, 3.61, 5.98], "N12": [3.58, 10.38, 1.27], "N14": [0.24, 10.21, 5.77], "N20": [1.88, 9.95, 7.97], "N29": [6.92, 2.86, 4.17], "N31": [2.16, 3.02, 5.81], "N38": [3.56, 9.19, 3.49], "N44": [8.99, 3.29, 2.28], "O45": [6.33, 0.83, 10.68], "O47": [1.45, 1.19, 4.17], "O49": [2.74, 8.86, 10.2], "O50": [9.8, 1.61, 3.85], "O55": [7.8, 1.26, 1.74], "O64": [3.9, 0.43, 9.68], "Si79": [2.88, 0.03, -0.08], "Si93": [8.11, 1.95, 3.2], "Si99": [7.3, 0.13, 0.77], "Si100": [0.15, 0.35, 4.25], "Si101": [3.64, 2.87, 4.99], "V110": [3.07, 0.66, 3.15]}}]}